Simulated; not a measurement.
{"formula": "Cd2ZnS3", "space_group": "Imm2", "property": "self-trapping of a carrier as a small polaron", "of": {"carrier": "electron"}, "method": {"name": "r²SCAN supercell at one k-point, searched from several distortions in PBEsol, with the carrier's self-interaction avoided by taking its energy from an orbital of the distorted, neutral cell and its forces from a run with a twentieth of it", "program": "VASP 6.6.1, with our DFT code for the permittivities", "known_error": "In 34 cases in oxides and halides, of which only three were free holes, it agreed with measurement on whether a carrier traps itself."}, "notes": ["A starting distortion around a single atom was calculated for Cd, and for no other element.", "The remaining notes are on the crystal's structure and ground state.", "The gap in r²SCAN is typically 20 to 30% too narrow, by our tests."], "values": {"trapping_energy_eV": 0.0}, "structure": {"cell": {"a": 4.013, "b": 12.119, "c": 5.743}, "sites": [["Cd", "4d", 0, 0.3368, 0], ["Zn", "2a", 0, 0, 0.0013], ["S", "2b", 0, 0.5, 0.7219], ["S", "4d", 0, 0.1578, 0.7689]], "relaxed_in": "r²SCAN", "starting_structure": "a calculated one from the Alexandria database"}, "ground_state": {"method": "r²SCAN", "program": "our DFT code", "energy_above_hull_meV_per_atom": 12, "magnetic_order": "none"}, "notes_on_the_results": {"notes": ["The supercell has 48 atoms, and its images lie 9.9 Å apart. In that cell, at one mean-value k-point, away from Γ, VASP relaxed two starting distortions with PBEsol, in which none bound the electron, and then the likeliest of them with r²SCAN. In r²SCAN, at that k-point, the undistorted cell's lowest empty orbital is 59% on S, 29% on Cd and 12% on Zn, counting only what lies within spheres about the atoms, which would miss much of it if it is s-like.", "No self-trapped electron was found. From the likeliest starting structure it spread too far to count as localised in both functionals, even when the forces that it exerts on the atoms were artificially increased. So the trapping energy is given as 0. A large polaron, wider than the cell, isn't ruled out."]}, "run_times": {"this_property": ["Our DFT code, r²SCAN single point (6 atoms, 64 k-points): 4 s on 4 vCPUs (Intel Xeon 6975P-C).", "Our DFT code, r²SCAN DFPT Γ-point phonons, permittivity and Born charges with their ground state (6 atoms, 120 k-points, 540-point k-mesh for the density and further k-points of its own for the field's response): 2.2 min on 4 vCPUs (Intel Xeon 6975P-C).", "pydefect, finite-size charge corrections: 2 s on 4 vCPUs (AMD EPYC)."]}}